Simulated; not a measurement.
{"formula": "NiNb2O6", "space_group": "Pbcn", "property": "surface energy and band edges", "of": {"face": "(1 0 0)", "termination": "half a plane of Ni, with O at 1.11 Å beneath it as cut"}, "method": {"name": "r²SCAN+U (U = 2.4 eV on Ni) on a slab, with HSE06 for the band edges that are marked so", "program": "dft", "known_error": "Magnets with a gap are untested, and on ten faces of other crystals ionisation energies were on average 0.8 eV too low in r²SCAN and 0.4 eV off in HSE06, and up to 1.7 and 1.1 too low. No slab in those tests had a U."}, "notes": ["The slab was started in the crystal's magnetic order, and no other was tried at the face.", "The band edges are the crystal's own, and leave out the face's states in the gap.", "The moments are sizes, for each element's outermost atoms, however deep those lie. Each is within a sphere whose radius is about 0.4 of its atom's shortest bond, so a change in that bond at the face changes the value by that alone.", "The cut leaves half of one plane on each side, and a face that ends in a whole plane can have very different values.", "The cut breaks 21.0 Ni–O (2.04 to 2.09 Å) bonds per nm², for the two new faces together.", "With a U, the d or f electrons at a face may have several states, and no other was sought.", "The slab is bare and stoichiometric. A learned potential (PET-OMat) chose its cut and starting positions, from which r²SCAN+U relaxed it, with its middle held. A reconstruction may have been missed.", "The remaining notes are on the crystal's structure and ground state.", "In our tests on oxides of divalent Mn or Ni, the gap in r²SCAN with a U was mostly too narrow, by up to 1.8 eV.", "r²SCAN+U can choose the wrong magnetic order, or give one to a crystal that really has none."], "caution": "The crystal's structure or ground state is in some doubt; see the notes after the results.", "structure": {"cell": {"a": 14.085, "b": 5.701, "c": 5.021}, "sites": [["Ni", "4c", 0, 0.1546, 0.25], ["Nb", "8d", 0.1589, 0.3173, 0.7456], ["O", "8d", 0.0787, 0.1155, 0.9109], ["O", "8d", 0.0945, 0.3929, 0.4214], ["O", "8d", 0.2442, 0.3763, 0.0751]], "relaxed_in": "r²SCAN+U (U = 2.4 eV on Ni)", "starting_structure": "a measured one from the Crystallography Open Database", "slab": {"atoms": 72, "thickness_A": 28.2, "surface_cell": {"a": 5.02, "b": 5.7, "gamma": 90.0}}}, "values": {"surface_energy_J_per_m2": 1.28, "ionisation_energy_eV": 5.95, "electron_affinity_eV": 2.79, "ionisation_energy_hse06_eV": 6.57, "electron_affinity_hse06_eV": 2.42, "gap_at_face_eV": 2.59, "empty_surface_states_below_conduction_bottom_eV": 0.57, "tensile_surface_stress_averaged_over_directions_N_per_m": -2.3, "outer_atoms_move_out_from_slab_middle_A": {"Ni": -0.47}, "moment_within_spheres_of_topmost_atoms_μB": {"Ni": 1.57}, "their_moment_within_spheres_in_the_crystal_μB": {"Ni": 1.7}}, "ground_state": {"method": "r²SCAN+U", "program": "dft", "energy_above_hull_meV_per_atom": 0, "magnetic_order": "ferromagnetic", "kind_of_order_is_decided_in_this_method": false}, "notes_on_the_results": {"notes": ["Another cut of this face gives 1.33 J/m².", "The remaining notes are on the crystal's structure and ground state.", "The magnetic order is undecided, since the lowest states are too close to rank with confidence.", "The gap depends on the order: in r²SCAN+U and on the same k-points, another state, with opposed spins and no net moment, has a gap that is 0.15 eV wider."]}, "run_times": {"this_property": ["The learned potential PET-OMat, first guess at the structure, which DFT may not use (36 atoms): 11 s on 4 vCPUs (AMD EPYC).", "The learned potential PET-OMat, screening and relaxations of candidate slabs, 4 runs: from 2.1 min (at most 96 atoms, 1 face) to 13 min (at most 200 atoms, 11 faces) on 16 vCPUs (AMD EPYC), summing to 22 min.", "r²SCAN+U relaxation in a fixed cell, 8 runs (spin-polarised, cell with vacuum): from 34 s (36 atoms, 12 k-points, 7 steps) to 3.9 min (108 atoms, 8 k-points, 7 steps) on 16 vCPUs (AMD EPYC), summing to 15 min.", "r²SCAN+U single point, 14 runs (spin-polarised): from 15 s (36 atoms, 32 k-points) to 1.9 min (108 atoms, 8 k-points, cell with vacuum) on 16 vCPUs (AMD EPYC), summing to 12 min.", "r²SCAN+U single point (36 atoms, 9 k-points, spin-polarised, cell with vacuum): 51 s on 4 vCPUs (AMD EPYC).", "r²SCAN+U single point with band energies, 4 runs (spin-polarised, cell with vacuum): from 2.3 min (72 atoms, 16 k-points, bands at 38 k-points) to 3.8 min (108 atoms, 8 k-points, bands at 18 k-points) on 16 vCPUs (AMD EPYC), summing to 12 min.", "r²SCAN+U single point with band energies (36 atoms, 18 k-points, bands at 1 k-point, spin-polarised): 28 s on 4 vCPUs (AMD EPYC).", "HSE06 single point with band energies (36 atoms, 18 k-points, bands at 3 k-points, spin-polarised): 84 s on 16 vCPUs (AMD EPYC).", "HSE06 single point, 4 runs (spin-polarised, cell with vacuum): from 13 min (36 atoms, 9 k-points) to 70 min (72 atoms, 3 k-points) on 16 vCPUs (AMD EPYC), summing to 2.5 h.", "Together these used 57 vCPU-hours.", "These runs were for 4 cuts of its faces together."]}}